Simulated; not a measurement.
{"formula": "EuPdAu4", "space_group": "R3m", "property": "magnetic ground state among collinear orders", "method": {"name": "r²SCAN", "program": "dft", "known_error": "On compounds whose moments are Eu's in our tests, it told rightly whether a magnet has a net moment or is an antiferromagnet in 40 of 65, gave a net moment to 25 of the 51 antiferromagnets, and gave moments to all 6 that have no magnetic order. Its competing phases and elements may have used any of our builds. Put on one zero, their energies agreed within 0.13 meV per atom in nine of ten, but about one magnetic run in fifty ended in another state."}, "notes": ["The moments are spins alone, and a site's is that within a sphere whose radius is about 0.4 of its atom's shortest bond.", "The values with spin–orbit coupling rest on a further run, with no atom moved and the spins started along c. All the others leave it out.", "The polarisation is averaged over about 0.1 eV.", "Eu's filled 4f levels lie too high, and can add states of one spin at the Fermi level, so the polarisation may be far too large.", "r²SCAN puts Eu's filled 4f levels too high, which narrows the gap of a compound of divalent Eu or closes it, and its volume can be 5% too small.", "r²SCAN can choose the wrong magnetic order in a metal."], "caution": "Some of these results are doubtful; see the notes after them.", "values": {"magnetic_order": "ferromagnetic", "kind_of_order_is_decided_in_this_method": true, "net_moment_μB_per_formula_unit": 6.88, "magnetisation_T": 0.68, "site_moments_μB": {"Eu": 6.76}, "spin_polarisation_at_fermi_level_percent": 59, "with_spin_orbit": {"sizes_of_spin_moments_μB": {"Eu": 6.7}, "net_spin_moment_μB_per_formula_unit": 6.81}, "without_it_on_the_same_k_points": {"sizes_of_spin_moments_μB": {"Eu": 6.75}, "net_spin_moment_μB_per_formula_unit": 6.86}, "list_of_orders": [{"order": "parallel spins", "energy_meV_per_magnetic_atom": 0}, {"order": "spins opposed in none of the Eu–Eu pairs at 5.49 Å and all at 5.51 Å", "energy_meV_per_magnetic_atom": 4.3}, {"order": "spins opposed in 2/3 of the Eu–Eu pairs at 5.49 Å and 1/3 at 5.51 Å", "energy_meV_per_magnetic_atom": 4.7}, {"order": "spins opposed in 2/3 of the Eu–Eu pairs at 5.49 Å and 2/3 at 5.51 Å", "energy_meV_per_magnetic_atom": 5.1}]}, "structure": {"cell": {"a": 5.488, "c": 13.512}, "sites": [["Eu", "3a", 0, 0, 0], ["Pd", "3a", 0, 0, 0.374], ["Au", "3a", 0, 0, 0.7479], ["Au", "9b", 0.1672, 0.8328, 0.2066]], "relaxed_in": "r²SCAN", "starting_structure": "a calculated one, made by putting other elements into a structure from the Materials Project or the Crystallography Open Database and relaxing it with the learned potential PET-OMat"}, "ground_state": {"method": "r²SCAN", "program": "dft", "energy_above_hull_meV_per_atom": 0}, "notes_on_the_results": {"notes": ["By their coarse meshes of k-points, the list's energies can be several meV off.", "This is the lowest state found from four collinear starts. The list's distances and energies, per Eu, are from rougher runs with fewer k-points, on the structure relaxed from parallel spins. With the full k-points, and relaxed only where that promised a gain, the best other state lies 4.2 meV per Eu higher.", "Spin–orbit coupling takes the ground state's density of states at the Fermi level from 0.40 to 0.61 per eV per atom. So large a change may come from a sharp peak, and is then unreliable."]}}